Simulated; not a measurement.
{"formula": "Na5PuO4", "space_group": "C2/m", "property": "magnetic ground state among collinear orders", "method": {"name": "r²SCAN", "program": "dft", "known_error": "On compounds of Ce, Yb and the actinides in our tests, it told rightly whether a magnet has a net moment or is an antiferromagnet in 29 of 41, and gave moments to 30 of 43 that have no magnetic order."}, "notes": ["The moments are spins alone, and a site's is that within a sphere whose radius is about 0.4 of its atom's shortest bond.", "A label such as O1 counts that element's sites, in the structure's order.", "The values with spin–orbit coupling rest on a further run, with no atom moved and the spins started along c. All the others leave it out. A small change in an actinide's spin doesn't show that the coupling matters little.", "A partly filled 5f shell has several states in r²SCAN, and a calculation can end in one that is up to 0.1 eV per atom above the lowest, with another gap and another ranking of the magnetic orders.", "The moments on plutonium are the spins alone, without the orbital moment, which opposes the spin and is usually as large or larger. The real moments on plutonium, and their order, may be quite different, or they may vanish.", "The fillings of the 5f orbitals in these states weren't compared, so some of the difference between them may not be a coupling of the spins.", "r²SCAN puts the filled 5f levels of plutonium too high and the empty ones too low, so the real gap may be much wider than r²SCAN's, as it was by 1.5 to 2 eV in our tests of three dioxides."], "caution": "Some of these results are doubtful; see the notes after them.", "values": {"magnetic_order": "antiferromagnetic", "kind_of_order_is_decided_in_this_method": true, "net_moment_μB_per_formula_unit": 0.0, "site_moments_μB": {"Pu": [3.5, -3.5], "O1": [0.07, -0.07]}, "with_spin_orbit": {"sizes_of_spin_moments_μB": {"Pu": 3.32}}, "without_it_on_the_same_k_points": {"sizes_of_spin_moments_μB": {"Pu": 3.5}}, "list_of_orders": [{"order": "the ground state's order (spins opposed in all of the Pu–Pu pairs at 3.49 Å, none at 6.80 Å and half at 7.38 Å)", "energy_meV_per_magnetic_atom": -56}, {"order": "spins opposed in all of the Pu–Pu pairs at 3.49 Å, all at 6.80 Å and half at 7.38 Å", "energy_meV_per_magnetic_atom": -55}, {"order": "spins opposed in half of the Pu–Pu pairs at 3.49 Å, all at 6.80 Å and 1/4 at 7.38 Å", "energy_meV_per_magnetic_atom": -4.1}, {"order": "spins opposed in half of the Pu–Pu pairs at 3.49 Å, none at 6.80 Å and 1/4 at 7.38 Å", "energy_meV_per_magnetic_atom": -4.0}, {"order": "parallel spins", "energy_meV_per_magnetic_atom": 0}]}, "structure": {"cell": {"a": 14.344, "b": 3.49, "c": 6.797, "beta": 99.65}, "sites": [["Na", "2a", 0, 0, 0], ["Na", "4i", 0.3226, 0, 0.6368], ["Na", "4i", 0.3404, 0, 0.2048], ["Pu", "2c", 0, 0, 0.5], ["O", "4i", 0.1523, 0, 0.572], ["O", "4i", 0.4942, 0, 0.7247]], "relaxed_in": "r²SCAN", "starting_structure": "a calculated one from the Alexandria database"}, "ground_state": {"method": "r²SCAN", "program": "dft", "energy_above_hull_meV_per_atom": 20}, "notes_on_the_results": {"notes": ["By their coarse meshes of k-points, the list's energies can be several meV off.", "Spins are opposed in all of the Pu–Pu pairs at 3.49 Å. The spins form alternating (110) layers, 3.4 Å apart.", "This is the lowest state found from eight collinear starts. The list's distances and energies, per Pu, are from rougher runs with fewer k-points, on the structure relaxed from parallel spins. With the full k-points, and relaxed only where that promised a gain, this state lies 57 meV per Pu below parallel spins. Relaxing this order promised next to no gain, so its structure is the one to which the parallel start relaxed. The list leaves out further states, from −0.3 up. In the list, the states at −4.1, −4.0 and 0 are metals."]}}